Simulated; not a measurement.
{"formula": "RbLiSe", "space_group": "P4/nmm", "property": "phonon spectrum", "method": {"name": "harmonic phonons by finite displacements in r²SCAN+rVV10", "program": "The DFT code for the forces and phonopy 4.13 for the interpolation, with our own scripts for the force constants and sums", "known_error": "In our tests of r²SCAN on insulators without moments, the highest optical frequency at Γ, without any longitudinal shift, was typically 1.3% from the measured one (91 crystals) and the entropy at 298 K 1.2% (62), with nine in ten within about 6 and 4%, but one soft polar mode was 30% too low."}, "notes": ["The force constants are from frozen waves at 10 distinct wavevectors, on a superlattice that is at least 18 Å across.", "The LO–TO splitting is from Born charges and ε∞ found by perturbation theory with r²SCAN.", "The optical frequencies at Γ are without the shift of the longitudinal modes.", "The sums over the modes are given whether or not the crystal survives to each temperature, and leave out anharmonicity and thermal expansion.", "An instability between the calculated wavevectors could be missed, as could a weak one to a uniform strain.", "The Debye temperature is that of a Debye spectrum with the same mean frequency, and can lie far from the usual one, which rests on the sound waves.", "The dispersion's lines are in the reciprocal axes of the conventional cell, and run from Γ up to the wave that doubles the primitive cell. A point with * is interpolated, which is least sure for the lowest branches, and can make a real mode imaginary. At ζ = 0 the longitudinal modes have their shift for that direction.", "The remaining notes are on the crystal's structure and ground state.", "The gap in r²SCAN+rVV10 is typically 20 to 30% too narrow, by our tests."], "caution": "The crystal's structure or ground state is in some doubt; see the notes after the results.", "structure": {"origin_choice": 2, "cell": {"a": 4.577, "c": 7.442}, "sites": [["Rb", "2c", 0.25, 0.25, 0.3417], ["Li", "2a", 0.75, 0.25, 0], ["Se", "2c", 0.25, 0.25, 0.8187]], "relaxed_in": "r²SCAN+rVV10", "starting_structure": "a calculated one from the Materials Project"}, "values": {"has_imaginary_modes": false, "highest_frequency_cm-1": 380, "optical_frequencies_at_gamma_cm-1": [69, 69, 87, 97, 100, 100, 119, 119, 125, 264, 264, 296, 308, 308, 362], "highest_longitudinal_frequency_at_gamma_cm-1": 380, "frequencies_at_zone_boundary_cm-1": {"Z": [27, 27, 59, 59, 66, 69, 104, 104, 107, 118, 118, 140, 264, 264, 296, 308, 308, 380], "R": [61, 61, 71, 71, 73, 73, 99, 99, 111, 111, 136, 136, 289, 289, 296, 296, 329, 329], "M": [63, 63, 75, 75, 91, 91, 101, 101, 114, 114, 136, 136, 252, 252, 294, 294, 367, 367], "A": [68, 68, 72, 72, 84, 84, 109, 109, 115, 115, 136, 136, 252, 252, 294, 294, 360, 360], "X": [70, 70, 73, 73, 78, 78, 99, 99, 101, 101, 137, 137, 289, 289, 297, 297, 329, 329]}, "dispersion_cm-1": {"(ζ, 0, 0)": {"ζ = 0": [0, 0, 0, 69, 69, 87, 97, 100, 116, 119, 119, 125, 264, 296, 308, 308, 323, 362], "ζ = 1/8*": [17, 25, 33, 70, 70, 84, 99, 99, 116, 117, 121, 125, 266, 296, 307, 308, 323, 359], "ζ = 1/4*": [37, 47, 61, 70, 72, 78, 98, 103, 112, 112, 128, 129, 273, 295, 303, 305, 322, 350], "ζ = 3/8*": [59, 64, 69, 72, 75, 80, 97, 102, 104, 105, 134, 134, 281, 296, 296, 300, 323, 339], "ζ = 1/2": [70, 70, 73, 73, 78, 78, 99, 99, 101, 101, 137, 137, 289, 289, 297, 297, 329, 329]}, "(ζ, ζ, 0)": {"ζ = 0": [0, 0, 0, 69, 69, 87, 97, 100, 116, 119, 119, 125, 264, 296, 308, 308, 323, 362], "ζ = 1/8*": [24, 28, 49, 69, 73, 81, 100, 101, 115, 118, 121, 126, 261, 297, 301, 311, 328, 355], "ζ = 1/4": [49, 51, 69, 74, 82, 85, 97, 105, 106, 122, 128, 128, 258, 282, 295, 311, 344, 347], "ζ = 3/8*": [60, 66, 71, 74, 89, 91, 94, 105, 111, 120, 131, 134, 255, 260, 294, 300, 358, 360], "ζ = 1/2": [63, 63, 75, 75, 91, 91, 101, 101, 114, 114, 136, 136, 252, 252, 294, 294, 367, 367]}, "(0, 0, ζ)": {"ζ = 0": [0, 0, 0, 69, 69, 87, 100, 100, 119, 119, 125, 131, 264, 264, 296, 308, 308, 380], "ζ = 1/8*": [9, 9, 18, 68, 68, 87, 100, 100, 119, 119, 121, 134, 264, 264, 296, 308, 308, 380], "ζ = 1/4*": [17, 17, 36, 64, 64, 84, 102, 102, 114, 118, 118, 137, 264, 264, 296, 308, 308, 380], "ζ = 3/8*": [24, 24, 53, 60, 60, 78, 103, 103, 109, 118, 118, 139, 264, 264, 296, 308, 308, 380], "ζ = 1/2": [27, 27, 59, 59, 66, 69, 104, 104, 107, 118, 118, 140, 264, 264, 296, 308, 308, 380]}}, "density_of_states": {"bin_width_cm-1": 20, "percent_of_modes": [0, 2, 5, 21, 11, 16, 12, 0, 0, 0, 0, 0, 2, 5, 9, 7, 3, 5, 1]}, "mean_frequency_cm-1": 162, "mean_frequency_by_element_cm-1": {"Rb": 79, "Li": 300, "Se": 109}, "debye_temperature_of_the_mean_frequency_K": 312, "widest_gap_cm-1": 112, "branch_groups": [{"branches": 12, "range_cm-1": [0, 140], "kinetic_energy_percent": {"Rb": 50, "Se": 49}}, {"branches": 6, "range_cm-1": [252, 380], "kinetic_energy_percent": {"Li": 98}}], "zero_point_energy_meV_per_atom": 30.2, "vibrational_free_energy_meV_per_atom": {"50 K": 29, "100 K": 24, "200 K": 1, "298 K": -32, "600 K": -178, "1000 K": -430}, "vibrational_entropy_J_per_K_mol_atoms": {"50 K": 5.7, "100 K": 14.8, "200 K": 28.2, "298 K": 37.2, "600 K": 54.0, "1000 K": 66.6}, "isochoric_heat_capacity_J_per_K_mol_atoms": {"50 K": 9.8, "100 K": 16.4, "200 K": 21.6, "298 K": 23.3, "600 K": 24.5, "1000 K": 24.8}, "isochoric_specific_heat_at_298_K_J_per_g_K": 0.408, "mean_on_site_force_constant_N_per_m": {"Rb": 35, "Li": 38, "Se": 62}, "rms_displacement_along_one_axis_at_298_K_Å": {"Rb": 0.138, "Li": 0.142, "Se": 0.115}, "rms_displacement_along_one_axis_at_0_K_Å": {"Rb": 0.053, "Li": 0.093, "Se": 0.047}, "rms_displacement_by_axis_at_298_K_Å": {"Rb": {"c": 0.142, "perpendicular to c": 0.136}, "Li": {"c": 0.142, "perpendicular to c": 0.142}, "Se": {"c": 0.125, "perpendicular to c": 0.111}}}, "ground_state": {"method": "r²SCAN+rVV10", "program": "dft", "energy_above_hull_meV_per_atom": 0, "magnetic_order": "none"}, "notes_on_the_results": {"notes": ["The zone's boundary is listed only where a wave doubles the cell. The softest mode there has 53% of its kinetic energy on Se and 42% on Rb, and moves the atoms mostly perpendicular to c.", "The remaining notes are on the crystal's structure and ground state.", "Learned potentials relaxed some other structures of this formula and put them higher, and DFT didn't calculate them, so one may still be lower."]}, "run_times": {"this_property": ["r²SCAN+rVV10 single point (6 atoms, 256 k-points): 11 s on 4 vCPUs (AMD EPYC).", "r²SCAN+rVV10 single point, 36 runs: from 10 s (6 atoms, 256 k-points) to 36 s (24 atoms, 64 k-points) on 16 vCPUs (AMD EPYC), summing to 13 min.", "r²SCAN DFPT permittivity and Born charges with their ground state (6 atoms, 75 k-points, further k-points of its own for the field's response): 15 s on 4 vCPUs (AMD EPYC).", "phonopy, phonon spectrum and thermal properties from given force constants (6 atoms): 2 s on 4 vCPUs (AMD EPYC).", "phonopy, phonon density of states from given force constants (6 atoms): 2 s on 4 vCPUs (AMD EPYC).", "phonopy, phonon dispersion from given force constants (6 atoms): 1 s on 4 vCPUs (AMD EPYC).", "Together these used 3.5 vCPU-hours."]}}